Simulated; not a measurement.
{"formula": "C8H8Cl2CoN4", "space_group": "I4_122", "property": "lattice thermal conductivity", "of": {"temperature_K": 600}, "method": {"name": "the phonons' Boltzmann equation with three-phonon, four-phonon and isotope scattering but none by spins, and wave-like tunnelling between branches, on forces from r²SCAN+rVV10", "program": "The DFT code, phono3py 4.13 and FourPhonon 1.3, with our own scripts for the force constants", "known_error": "In our tests near 300 K, some in PBEsol, crystals that were too anharmonic for this method or had imaginary modes came out at 0.3 to 4 times the measured value."}, "notes": ["The forces are those of the antiferromagnetic state that was calculated, at 0 K. Heat that the spins carry is left out, and so is their scattering of phonons. That scattering would lower the lattice's part, above all where the spins are disordered. In our test at 300 K, MnF₂, MnO and MnTe, and NiO and Fe₂O₃ with a U, came out at 0.7 to 1.4 times their measured conductivities, but Cr₂O₃ at 3.4 times.", "An element's sites are numbered in the order in which the structure lists them.", "Wavevectors q are in the reciprocal axes of the conventional cell.", "The remaining notes are on the crystal's structure and ground state.", "Without a U, the gap in r²SCAN+rVV10 of a compound with moments on an open d shell can be several times too narrow.", "r²SCAN+rVV10 can choose the wrong magnetic order, or give one to a crystal that really has none."], "caution": "Some of these results are doubtful; see the notes after them.", "values": {"conductivity_W_per_m_K": null}, "structure": {"cell": {"a": 7.295, "c": 19.669}, "sites": [["Co", "4a", 0, 0, 0], ["C", "8f", 0.0616, 0.25, 0.125], ["C", "8f", 0.4284, 0.25, 0.125], ["C", "16g", 0.1646, 0.1704, 0.3242], ["N", "16g", 0.146, 0.1598, 0.075], ["H", "8f", 0.5764, 0.25, 0.125], ["H", "8f", 0.9134, 0.25, 0.125], ["H", "16g", 0.0971, 0.1044, 0.2818], ["Cl", "8e", 0.233, 0.767, 0]], "relaxed_in": "r²SCAN+rVV10", "starting_structure": "a measured one from the Crystallography Open Database"}, "ground_state": {"method": "r²SCAN+rVV10", "program": "dft", "energy_above_hull_meV_per_atom": 223, "magnetic_order": "antiferromagnetic"}, "notes_on_the_results": {"notes": ["The conductivity isn't settled, since the calculation gives its phonons a mean width of 34.3% of their frequencies, counting none as over 100%, which is too wide for the method, whose limit is 8%. That width may be the method's error, since the crystal has stiff bonds, with phonons up to 3226 cm⁻¹, and where such bonds swing, as in a molecular ion, this method can overstate four-phonon scattering. Without four-phonon scattering, whose calculated rates are unsure once they are so high, the mean width would be 4.5%. The fitted force constants give no imaginary phonon.", "The solution itself came to 1.25 W/(m K), as a mean over directions. That and the figures below may be far off, and count as no values. In our tests, crystals that were too anharmonic mostly came out at 0.4 to 0.9 times their measured conductivities, but CuI at 4 times. The force constants were fitted to the forces in 36 randomly displaced supercells, with Born charges found by perturbation theory with PBEsol+U, on the crystal as relaxed in that, with a U of 3.32 eV on Co.", "By direction, the solution came to 1.28 W/(m K) in the plane of a and b, and 1.18 along c.", "The heat capacity is 2.38 MJ/(m³ K). In displacements as large as classical thermal motion's, the cubic forces are 16% of the harmonic ones. The strongest bonds set that figure, which says little of a loosely held atom. Over all the modes, most of which carry little heat, the phonons' widths are on average 34.3% of their frequencies, and would be 4.5% without four-phonon scattering. Four-phonon collisions make 68% of the scattering of those that carry the heat.", "Half of the heat is carried by phonons below 36 cm⁻¹, and nine tenths below 239, in a spectrum that reaches 3226 and whose widest gap runs from 1623 to 3201. Half is carried by free paths of over 0.62 nm, in modes that hold 0.40% of the heat capacity. Half is carried by phonons that are faster than 2.1 km/s, and half by those that live longer than 0.44 ps. These medians follow whichever modes still carry the heat, so more scattering can raise them.", "By frequency, in steps of 100 cm⁻¹ from zero, the shares of the heat are 73, 15, 5, 1, 1, 0 and 3%, with 3% above 700. By branch, counted from the lowest at each wavevector, the first 6 carry 6, 36, 18, 2, 4 and 2%, and the other 132 together 32%.", "These are the 8 modes with the largest shares of the heat on this mesh of 150 wavevectors, each with its number of equivalent wavevectors, its frequency, speed and lifetime, and their joint share: branch 3 at q = (0, 0, 1/3), ×2, 32 cm⁻¹, 5.5 km/s, 1.4 ps, 11.5%; branch 2 at q = (0, 0, 1/3), ×2, 18 cm⁻¹, 2.7 km/s, 5.4 ps, 10.6%; branch 2 at q = (1/5, 0, 0), ×4, 27 cm⁻¹, 2.6 km/s, 0.91 ps, 6.5%; branch 2 at q = (1/5, 1/5, 1/3), ×8, 34 cm⁻¹, 2.2 km/s, 0.86 ps, 5.9%; branch 2 at q = (1/5, 0, 1/3), ×8, 26 cm⁻¹, 1.9 km/s, 0.71 ps, 4.3%; branch 3 at q = (1/5, 0, 0), ×4, 34 cm⁻¹, 3.3 km/s, 0.26 ps, 3.0%; branch 3 at q = (1/5, 0, 1/3), ×8, 48 cm⁻¹, 3.5 km/s, 0.12 ps, 2.5%; branch 2 at q = (2/5, 0, 1/3), ×8, 40 cm⁻¹, 1.5 km/s, 0.83 ps, 2.4%. The modes nearest Γ also stand for the longer waves that the mesh misses, so their shares, and those of the lowest frequencies, depend on the mesh. The four-phonon rates are sampled at random, so the lifetime and share of a mode that is scattered mostly that way can be far off.", "It would be 16% higher without four-phonon scattering, the same with one isotope of each element, and the same by relaxation times. Tunnelling between modes gives 97% of it, or 1.2 W/(m K), which is left out of the shares of the heat above. In grains of 100 nm, whose walls scatter every phonon, it is 1.25 W/(m K), or 100% as much. That includes 1.2 W/(m K) of tunnelling, which was calculated again with the walls' scattering added to the modes' widths. Of the heat in those grains, tunnelling aside, half is carried below 36 cm⁻¹ and nine tenths below 243, and the lowest three branches carry 59%. With tunnelling, the conductivity within such a grain is 1.28 W/(m K) along a, 1.28 along b and 1.18 along c. Tunnelling isn't calculated again for the mean values without four-phonon scattering and with one isotope of each element, but is held at 1.2 W/(m K).", "By the fitted force constants, the lowest optical mode at Γ is 51 cm⁻¹, with 64% of its kinetic energy on C (33% on C2 and 25% on C3), 14% on H and 12% on Cl; and the lowest mode of the waves that double the cell, at q = (1/2, 1/2, 0), is 34 cm⁻¹, with 57% of its kinetic energy on C (31% on C3 and 21% on C2), 18% on Cl and 16% on N. Under 40 cm⁻¹ the fit can be off by tens of cm⁻¹, and can hide a weak instability. A mode can be low because its atoms are heavy, so these shares needn't show which atom is held most loosely.", "At 600 K its phonons are strongly damped. Heat then also shifts their frequencies, which is left out, and can change the value by a third or more. The widths and the four-phonon share may be too high, and the conductivity too low, since the crystal has stiff bonds, with phonons up to 3226 cm⁻¹, and where such bonds swing, as in a molecular ion, this method can overstate four-phonon scattering. Hydrogen's zero-point motion is large, and its effect on the force constants is left out. In our test, r²SCAN gave LiH 1.5 times its measured conductivity, and NaH 3 times a pressed pellet's.", "In its harmonic spectrum, by frozen waves, a mode at Γ or on the zone's boundary is too soft, beside the calculation's noise, to be sure of its frequency or that it's real."]}, "run_times": {"this_property": ["Drawing of randomly displaced supercells: 4 s on 4 vCPUs (AMD EPYC).", "r²SCAN+rVV10 single point, 40 runs (spin-polarised): from 39 s (138 atoms, 4 k-points) to 3.6 min (230 atoms, 8 k-points) on 16 vCPUs (AMD EPYC), summing to 62 min.", "PBEsol+U single point, 3 runs (46 atoms, spin-polarised): from 10 s (32 k-points) to 31 s (75 k-points) on 16 vCPUs (AMD EPYC), summing to 58 s.", "PBEsol+U search for the lowest filling of the orbitals (46 atoms, 9 k-points, spin-polarised, light settings): 71 s on 4 vCPUs (AMD EPYC).", "PBEsol+U relaxation (46 atoms, 32 k-points, spin-polarised, 10 steps): 50 s on 16 vCPUs (AMD EPYC).", "PBEsol+U single point with band energies, 3 runs (46 atoms, 75 k-points, spin-polarised): from 27 s (bands at 25 k-points) to 62 s (bands at 58 k-points) on 16 vCPUs (AMD EPYC), summing to 2.4 min.", "PBEsol+U DFPT permittivity and Born charges with their ground state (46 atoms, 32 k-points, 32-point k-mesh for the field's response in a reduced basis, spin-polarised): 6.3 min on 16 vCPUs (AMD EPYC).", "phono3py and FourPhonon, phonon Boltzmann transport with three-phonon scattering and randomly sampled four-phonon processes, after a fit of force constants to given forces (46 atoms, 150 three-phonon q-points): 15 min on 16 vCPUs (AMD EPYC).", "Together these used 23 vCPU-hours."]}}